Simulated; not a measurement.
{"formula": "Ba4GeO", "space_group": "C2/c", "property": "relaxed structure and formation energy", "method": {"name": "r²SCAN", "program": "dft", "known_error": "On alloys and other crystals with few anions or none in our tests, it missed measured formation enthalpies by 0.05 eV per atom and volumes by 1.5% on average. Its competing phases and elements may have used any of our builds. Put on one zero, their energies agreed within 0.13 meV per atom in nine of ten, but about one magnetic run in fifty ended in another state."}, "notes": ["A label such as Ba1 counts that element's sites, in the structure's order.", "Our list of phases has no other structure of this formula, so none was compared."], "caution": "Some of these results are doubtful; see the notes after them.", "structure": {"cell": {"a": 9.465, "b": 15.31, "c": 8.641, "beta": 121.94}, "sites": [["Ba", "8f", 0.1482, 0.2348, 0.1404], ["Ba", "8f", 0.2022, 0.044, 0.5117], ["Ge", "4e", 0, 0.871, 0.25], ["O", "4e", 0, 0.1372, 0.25]], "relaxed_in": "r²SCAN", "before_relaxation": {"source": "a calculated one from the Alexandria database", "space_group": "C2/c", "cell": {"a": 9.509, "b": 15.075, "c": 8.89, "beta": 120.94}, "sites": [["Ba", "8f", 0.1312, 0.2424, 0.1246], ["Ba", "8f", 0.2048, 0.0407, 0.4966], ["Ge", "4e", 0, 0.8656, 0.25], ["O", "4e", 0, 0.1387, 0.25]]}}, "values": {"formation_energy_eV_per_atom": -1.197, "energy_above_hull_meV_per_atom": null, "cohesive_energy_eV_per_atom": 3.68, "band_gap_eV": 0.0, "states_at_fermi_level_per_eV_per_atom": 0.13, "unenhanced_sommerfeld_coefficient_mJ_per_K2_per_mol_of_atoms": 0.31, "density_g_per_cm3": 3.99, "volume_Å3_per_atom": 44.27, "magnetic_order": "antiferromagnetic", "kind_of_order_is_decided_in_this_method": true, "net_moment_μB_per_formula_unit": 0.0, "dimensions_of_bonding": 3, "is_polar": false, "nearest_neighbours_Å": {"Ba–O": 2.5, "Ba–Ge": 3.31}, "neighbours": {"Ba1": "1 O at 2.55 Å and 2 Ge at 3.31 and 3.61 Å", "Ba2": "1 O at 2.50 Å and 2 Ge at 3.35 and 3.71 Å", "Ge": "8 Ba at 3.31 to 3.71 Å", "O": "4 Ba (2 at 2.50 and 2 at 2.55 Å) [OBa₄ tetrahedron]"}, "shortest_distances_of_other_pairs_Å": {"Ba–Ba": 3.84}, "lowest_mixture_of_other_formulas": [{"formula": "Ba3GeO", "space_group": "Pnma", "share_of_atoms": 0.833, "formation_energy_eV_per_atom": -1.517, "structure_is_from": "the Materials Project"}, {"formula": "Ba", "share_of_atoms": 0.167}], "energy_above_that_mixture_meV_per_atom": null}, "notes_on_the_results": {"notes": ["DFT reaches this structure both by itself and after a learned potential has taken the relaxation's first steps. No distortion of lower symmetry was looked for, except any that an order of spins or orbitals brings, so the crystal may be unstable against one.", "The hull is built from a list of measured and predicted phases of these elements, in the same method. Most of those were relaxed by a learned potential and then loosely by DFT, which in a few left the potential's cell as it was. Unlike the crystal, the competing phases and elements weren't searched for opposed orders of spins that no one atom holds, which could lower some of them.", "The states at the Fermi level are averaged over about 0.1 eV. Its bands overlap so little that this average may be what gives it most of them, so they and the Sommerfeld coefficient are only rough.", "The formation energy is relative to bcc Ba, diamond Ge and O₂ molecules. The magnetic state that is counted for Ba may not be the lowest in this method, and a lower one would raise the formation energy.", "Each spin is spread over several atoms or lies between them. The spin density's absolute value adds up to 1.40 μB per formula unit, and the moments within atomic spheres, without their signs, to 0.09. The state that counts as parallel spins has a net moment of 1.73 μB per formula unit. DFT often gives a metal weak moments that the real one lacks, so this one's may not be real.", "Any gap is under 0.05 eV, as the valence and conduction bands touch or nearly do. They are at most 0.04 eV apart."]}, "run_times": {"relaxation_and_ground_state": ["The learned potential PET-MAD, first guess at the structure, which DFT may not use (12 atoms): 12 s on 4 vCPUs (AMD EPYC).", "r²SCAN single point, 23 runs: from 17 s (12 atoms, 4×4×4 k-mesh, light settings) to 4.8 min (12 atoms, 192 k-points, spin-polarised) on 4 vCPUs, summing to 31 min.", "r²SCAN single point, 6 runs (spin-polarised): from 12 s (12 atoms, 4×4×4 k-mesh, light settings) to 2.6 min (24 atoms, 108 k-points) on 16 vCPUs, summing to 8.7 min.", "r²SCAN relaxation, 6 runs (12 atoms): from 16 s (3×3×3 k-mesh, spin-polarised, 5 steps) to 2.2 min (192 k-points, spin-polarised, 2 steps) on 16 vCPUs, summing to 4.6 min.", "r²SCAN relaxation (12 atoms, 80 k-points, spin-polarised, 7 steps): 6.6 min on 4 vCPUs (Intel Xeon).", "r²SCAN single point, 5 runs (spin-polarised, light settings): from 23 s to 37 s (both of those: 24 atoms, 32 k-points) on 16 vCPUs (AMD EPYC), summing to 2.5 min.", "r²SCAN relaxation, 3 runs (spin-polarised): from 31 s (12 atoms, 80 k-points, 2 steps) to 75 s (24 atoms, 40 k-points, 7 steps) on 16 vCPUs (AMD EPYC), summing to 2.3 min.", "r²SCAN single point with band energies (12 atoms, 192 k-points, bands at 168 k-points, spin-polarised): 1.8 min on 16 vCPUs (Intel Xeon).", "r²SCAN single point with band energies, 2 runs (12 atoms, 192 k-points, spin-polarised): 8.6 min (bands at 17 k-points) and 21 min (bands at 30 k-points) on 4 vCPUs (Intel Xeon).", "Together these used 9.8 vCPU-hours."]}}